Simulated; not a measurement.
{"formula": "Ni2CuIn", "space_group": "I4/mmm", "property": "plasma frequency and Fermi velocity", "method": {"name": "r²SCAN", "program": "The DFT code and BoltzTraP2 26.3.1", "known_error": "In our tests on 28 metals, its plasma frequencies missed the measured ones by 13% in the median and were mostly too high, most of all in the magnets Fe and FeSn, at 1.7 and 2.6 times the measured."}, "notes": ["BoltzTraP2 interpolated the bands from 330 irreducible k-points. The sums over the Fermi surface are at 300 K, without spin–orbit coupling. The plasma frequency is Drude's, unscreened. All electrons are taken to have one mean free path λ, which isn't calculated. Correlations that make electrons heavier are left out."], "caution": "The crystal's structure or ground state is in some doubt; see the notes after the results.", "structure": {"cell": {"a": 3.874, "c": 6.878}, "sites": [["Ni", "4d", 0, 0.5, 0.25], ["Cu", "2a", 0, 0, 0], ["In", "2b", 0, 0, 0.5]], "relaxed_in": "r²SCAN", "starting_structure": "a calculated one from the Alexandria database"}, "values": {"plasma_frequency_eV": 6.09, "rms_fermi_velocity_1e5_m_per_s": 7.48, "resistivity_times_mean_free_path_1e-16_ohm_m2": 10.1, "lowest_plasma_frequency_eV": 5.19, "highest_plasma_frequency_eV": 7.56, "resistivity_times_mean_free_path_along_best_axis_1e-16_ohm_m2": 6.62, "resistivity_times_mean_free_path_along_worst_axis_1e-16_ohm_m2": 13.6}, "ground_state": {"method": "r²SCAN", "program": "dft", "energy_above_hull_meV_per_atom": 46, "magnetic_order": "none"}, "notes_on_the_results": {"notes": ["The plasma frequency is 5.19 eV in the ab plane and 7.56 along c, with a root mean square of 6.09. On their own k-mesh, these sums have 0.33 states per eV and atom at the Fermi level.", "The resistivity times λ is 13.6 × 10⁻¹⁶ Ω m² in the ab plane and 6.62 along c, with a harmonic mean of 10.1.", "The remaining notes are on the crystal's structure and ground state.", "Learned potentials relaxed some other structures of this formula and put them higher, and DFT didn't calculate them, so one may still be lower."]}, "run_times": {"this_property": ["r²SCAN single point with band energies, 3 runs (4 atoms, 800 k-points): from 11 s (bands at 163 k-points) to 14 s (bands at 330 k-points) on 4 vCPUs (AMD EPYC), summing to 37 s.", "BoltzTraP2, band interpolation and Boltzmann transport, 2 runs (4 atoms, 4 bands): 9 s (163 irreducible k-points) and 10 s (330 irreducible k-points) on 4 vCPUs (AMD EPYC).", "Together these used 3.7 vCPU-minutes."]}}